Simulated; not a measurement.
{"material": "amorphous Ta₅₆Ti₃₆Nb₈ oxide", "family": "optical oxide films and glasses", "design": {"base": "Ta", "second": "Nb", "second_percent": 8, "third": "Ti", "third_percent": 36, "fourth": null, "fourth_percent": 0}, "nominal_atomic_percent": {"Nb": 2.41, "O": 69.88, "Ta": 16.87, "Ti": 10.84}, "method": "One cell of this glass, which learned potentials quenched from the melt and DFT then relaxed. One cell's values scatter about the glass's. Springs kept the hot anions from pairing. So fast a quench leaves more disorder than a real glass has, and the composition may really crystallise or unmix. VASP then calculated the cells in r²SCAN+rVV10 at one k-point, without spin. A cell counts as relaxed if no force is over 0.15 eV/Å. A learned potential proposes how the ions follow a strain or a field, and directions in which it slides are pinned. That can leave one cell's modulus a fifth too high. The moduli are Voigt's averages, an upper bound. Neighbours are counted within 1.32 times the cation's usual distance to its three nearest anions, and their means are over the cations. The mean bond length averages each kind of bond's median. The formation energy is from the elements' crystals and molecules, whose runs had their own cutoff and k-meshes, with no correction. The electrons' responses are plain r²SCAN's. The spectrum is of independent electrons on a finer mesh, with the empty bands raised by HSE06's shift. Tauc's line is fitted where α is 30,000 to 200,000 per cm, and no gap is given where it ends well below the cells' lowest transitions. The index is at 633 nm, from ε∞ in a finite field, with that spectrum's dispersion.", "check_against_measurements": {"summary": "Against measurements on dense films and bulk glasses of oxides and oxynitrides, this method's mean error, and its root-mean-square error in a change, were: density 1% low and 5% (45 cases); Young's modulus 18% low and 21% (29 cases); index 1% high and 3% (34 cases); dielectric constant κ 3% low and 37% (76 cases); Tauc gap 13% low and 23% (31 cases, and 1 with no value). Over amorphous materials of all sorts, they were 1% high and 2% for 50 bond lengths, and 1% high and 13% for 53 coordination numbers. No formation energy or thermal conductivity was compared.", "properties": {"density": {"bar": "met", "least_change_taken_as_resolved": "12%"}, "Young's modulus": {"bar": "missed, with an error in a change of 21% (23% among films), against a bar of 11% and 64% for predicting no change", "least_change_taken_as_resolved": "26%"}, "refractive index": {"bar": "missed, with an error in a change of 4.1% among films, against a bar of 3.5% and 19% for predicting no change", "least_change_taken_as_resolved": "7%"}, "dielectric constant κ": {"bar": "missed, with an error in a change of 37% (45% among films), against a bar of 15% and 90% for predicting no change", "least_change_taken_as_resolved": "57%"}, "Tauc gap": {"bar": "missed, with an error in a change of 23%, against a bar of 9% and 39% for predicting no change", "least_change_taken_as_resolved": "26%"}, "mean bond length": {"bar": "missed, with an error in a change of 2.7% among films, against a bar of 2% and 22% for predicting no change", "least_change_taken_as_resolved": "4%"}, "mean coordination number": {"bar": "missed, with an error in a change of 13% (15% among films), against a bar of 10% and 69% for predicting no change", "least_change_taken_as_resolved": "17%"}}}, "atoms_in_the_cell": {"Nb": 3, "O": 72, "Ta": 17, "Ti": 11}, "density_g_per_cm3": 6.318, "youngs_modulus_gpa": 85.927, "mean_coordination": 5.742, "mean_bond_length_angstrom": 1.955, "formation_energy_ev_per_atom": -3.072, "static_dielectric_constant": 28.372, "refractive_index": 2.251, "tauc_gap_ev": 4.076, "bulk_modulus_gpa": 75.399, "shear_modulus_gpa": 32.795, "electronic_dielectric_constant": 4.812, "hse06_gap_between_levels_at_gamma_ev": 3.925, "failures": [], "structure_from_the_learned_potential": {"cubic_cell_side_angstrom": 11.002, "positions_angstrom": {"Nb": [[1.486, 9.026, 9.478], [4.844, 4.987, 8.673], [2.893, 10.267, 3.282]], "O": [[5.467, 9.379, 9.488], [4.85, 2.92, 5.119], [10.44, 10.195, 4.701], [7.542, 3.019, 4.757], [0.895, 5.699, 9.126], [9.966, 2.123, 4.12], [2.992, 10.832, 5.163], [6.672, 1.001, 2.886], [6.188, 10.576, 0.969], [6.85, 7.035, 2.969], [5.653, 9.48, 3.32], [0.771, 4.633, 2.855], [8.351, 0.771, 5.322], [2.859, 4.291, 1.024], [6.75, 0.627, 8.961], [6.443, 5.557, 0.744], [2.222, 7.729, 7.814], [2.967, 10.085, 10.267], [5.553, 6.655, 8.071], [4.714, 1.153, 10.793], [9.642, 1.924, 9.998], [4.235, 5.842, 2.673], [5.201, 2.958, 1.69], [2.178, 7.603, 10.43], [8.132, 2.273, 7.391], [0.371, 9.974, 10.739], [0.214, 6.566, 6.219], [3.268, 4.818, 7.829], [1.117, 10.254, 2.74], [7.008, 9.321, 6.842], [5.831, 0.812, 6.488], [9.26, 10.659, 7.624], [8.768, 10.434, 10.28], [9.733, 6.899, 4.154], [5.046, 8.029, 1.094], [3.836, 5.697, 10.314], [8.014, 8.805, 1.346], [5.034, 7.324, 5.025], [4.468, 9.164, 6.937], [1.918, 2.16, 9.236], [1.652, 8.685, 5.445], [4.068, 1.018, 3.303], [8.654, 7.264, 10.575], [3.902, 0.557, 8.377], [9.034, 0.248, 2.599], [1.918, 6.566, 1.7], [1.474, 1.623, 3.572], [9.229, 4.558, 10.315], [5.874, 3.879, 7.475], [10.412, 8.325, 1.717], [9.469, 4.363, 5.762], [0.62, 3.823, 0.359], [8.455, 2.954, 1.726], [10.999, 6.266, 0.343], [9.658, 8.352, 6.244], [3.252, 8.454, 3.295], [2.647, 5.779, 5.337], [10.714, 1.788, 6.914], [1.037, 7.031, 3.759], [2.879, 3.611, 3.5], [7.963, 9.298, 4.213], [9.249, 6.051, 7.86], [3.785, 10.477, 1.58], [7.461, 6.646, 5.989], [10.6, 8.123, 9.392], [2.475, 1.691, 0.875], [9.133, 5.737, 1.944], [2.601, 2.141, 6.279], [5.325, 3.754, 10.105], [1.556, 10.215, 7.918], [0.894, 4.245, 7.126], [10.875, 1.887, 1.675]], "Ta": [[8.555, 0.819, 8.838], [1.855, 5.75, 10.966], [1.784, 6.036, 7.042], [9.993, 6.136, 9.505], [8.684, 9.996, 5.83], [9.837, 3.111, 0.404], [5.035, 7.644, 3.085], [2.368, 5.597, 3.43], [6.335, 2.559, 6.196], [6.042, 7.668, 6.539], [5.376, 10.595, 7.986], [7.332, 10.109, 2.608], [9.728, 9.003, 10.977], [7.757, 6.742, 1.343], [1.559, 2.879, 1.99], [1.32, 2.523, 7.503], [4.826, 4.508, 0.77]], "Ti": [[10.845, 0.51, 3.319], [10.855, 6.657, 2.283], [3.061, 0.97, 10.192], [10.961, 8.22, 4.911], [2.624, 9.592, 6.575], [8.237, 1.992, 3.271], [9.298, 6.166, 5.874], [5.062, 1.044, 1.657], [4.792, 9.536, 0.171], [9.344, 2.553, 5.884], [3.299, 2.137, 4.557]]}}, "structure_relaxed_by_dft": {"cubic_cell_side_angstrom": 10.978, "positions_angstrom": {"Nb": [[1.474, 8.978, 9.451], [4.878, 4.81, 8.566], [2.915, 10.158, 3.305]], "O": [[5.475, 9.305, 9.485], [4.948, 2.78, 5.001], [10.348, 10.266, 4.731], [7.56, 3.116, 4.682], [0.899, 5.677, 9.103], [9.901, 2.083, 4.149], [3.073, 10.87, 5.162], [6.612, 1.029, 2.867], [6.115, 10.554, 0.968], [6.908, 7.047, 3.014], [5.584, 9.477, 3.316], [0.769, 4.653, 2.866], [8.107, 0.88, 5.385], [2.844, 4.301, 1.104], [6.718, 0.648, 8.921], [6.464, 5.53, 0.804], [2.222, 7.731, 7.781], [2.953, 10.026, 10.218], [5.564, 6.504, 8.04], [4.657, 1.138, 10.716], [9.645, 1.944, 9.983], [4.272, 5.814, 2.651], [5.149, 2.936, 1.637], [2.208, 7.559, 10.387], [8.144, 2.322, 7.405], [0.378, 9.946, 10.746], [0.247, 6.651, 6.187], [3.217, 4.715, 7.809], [1.124, 10.229, 2.819], [7.008, 9.276, 6.865], [5.734, 0.679, 6.422], [9.249, 10.696, 7.59], [8.74, 10.431, 10.251], [9.714, 6.904, 4.126], [5.089, 7.961, 1.096], [3.811, 5.571, 10.271], [7.99, 8.815, 1.339], [5.054, 7.261, 5.026], [4.461, 9.087, 6.939], [1.931, 2.211, 9.241], [1.647, 8.823, 5.394], [3.99, 0.981, 3.229], [8.628, 7.257, 10.554], [3.832, 0.471, 8.317], [8.98, 0.251, 2.592], [1.925, 6.573, 1.7], [1.421, 1.66, 3.603], [9.19, 4.563, 10.282], [5.803, 3.661, 7.376], [10.365, 8.299, 1.734], [9.493, 4.39, 5.735], [0.628, 3.829, 0.375], [8.402, 2.971, 1.712], [0.005, 6.267, 0.339], [9.58, 8.356, 6.183], [3.26, 8.334, 3.326], [2.668, 5.804, 5.323], [10.75, 1.826, 6.903], [1.05, 7.053, 3.761], [2.877, 3.608, 3.539], [7.879, 9.355, 4.219], [9.262, 6.067, 7.826], [3.709, 10.371, 1.555], [7.469, 6.638, 5.978], [10.573, 8.12, 9.374], [2.469, 1.679, 0.896], [9.139, 5.691, 1.933], [2.645, 2.187, 6.288], [5.422, 3.753, 10.075], [1.514, 10.195, 7.909], [0.83, 4.296, 7.052], [10.832, 1.909, 1.704]], "Ta": [[8.539, 0.847, 8.839], [1.856, 5.714, 10.948], [1.802, 6.022, 7.025], [9.977, 6.133, 9.488], [8.644, 10.02, 5.822], [9.8, 3.141, 0.417], [5.085, 7.617, 3.097], [2.409, 5.592, 3.412], [6.442, 2.354, 6.098], [6.026, 7.624, 6.557], [5.366, 10.538, 7.99], [7.291, 10.132, 2.584], [9.699, 8.995, 10.971], [7.773, 6.737, 1.36], [1.561, 2.89, 2.021], [1.361, 2.605, 7.497], [4.821, 4.533, 0.757]], "Ti": [[10.822, 0.552, 3.307], [10.846, 6.635, 2.302], [2.996, 0.946, 10.172], [10.958, 8.229, 4.896], [2.647, 9.648, 6.584], [8.17, 2.031, 3.259], [9.29, 6.196, 5.85], [4.979, 1.049, 1.62], [4.754, 9.454, 0.169], [9.375, 2.604, 5.889], [3.343, 2.098, 4.573]]}}, "run_times": ["melt and quench on the learned potential PET-MAD-S 1.6 (with VASP's single points, to correct its pressure), 6 runs (96 to 103 atoms): 3,546 to 10,393 s each on 4 vCPUs (AMD EPYC, Intel Xeon).", "r²SCAN+rVV10 relaxation in VASP, 6 runs (96 to 103 atoms): 399 to 3,078 s each on 16 vCPUs (AMD EPYC, Intel Xeon).", "r²SCAN response to a field in VASP, 4 runs (96 to 103 atoms): 2,016 to 2,993 s each on 16 vCPUs (AMD EPYC).", "r²SCAN+rVV10 force constants in VASP, 4 runs (96 to 103 atoms): 631 to 1,153 s each on 16 vCPUs (AMD EPYC).", "r²SCAN+rVV10 elastic constants in VASP, 6 runs (96 to 103 atoms): 1,000 to 1,736 s each on 16 vCPUs (AMD EPYC, Intel Xeon).", "HSE06 levels in VASP, 4 runs (96 to 103 atoms): 230 to 369 s each on 16 vCPUs (AMD EPYC, Intel Xeon).", "r²SCAN optical spectrum in VASP, 4 runs (96 to 103 atoms): 664 to 1,713 s each on 16 vCPUs (AMD EPYC, Intel Xeon).", "r²SCAN response to a field in VASP (again, by damped steps, as the Born charges had missed their sum rule) (103 atoms): 5,090 s on 16 vCPUs (AMD EPYC)."]}